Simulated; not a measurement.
{"material": "amorphous Al₀.₉Si₀.₁O₁.₅₅ on SiGe", "family": "amorphous insulators on silicon, germanium and other cubic channels", "design": {"channel": "SiGe", "host": "Al", "guest": "Si", "share": 0.1, "nitrogen": 0}, "what": "one periodic stack of amorphous Al₀.₉Si₀.₁O₁.₅₅ and SiGe(001), with two interfaces", "formula": "Al50Ge44O103Si50", "method": "A stack is periodic, with two abrupt interfaces on SiGe(001), and has no native oxide, interlayer, hydrogen or fixed charge. The insulator has just enough extra anions to take the electrons of the faces' cut bonds. The channel is an unstrained, ordered cell of eight atoms, and not a random alloy. The insulator was melted and quenched between the faces by the learned potential PET-MAD, with every mass set to 25 u, under restraints that keep the channel whole, its back bonds free of anions, the anions apart and the film unpolarised. Then r²SCAN relaxed it for up to about eight steps at one k-point, with the channel's inner planes held, and lined up the two sides by the potentials at their atoms. The insulator's edges are medians over 6 cells of the glass alone, which PET-MAD quenched and r²SCAN relaxed. They are from PBE0 with 1/ε∞ of exact exchange, in one snapshot of PET-MAD's zero-point and 300 K vibrations. The channel's edges are HSE06's at r²SCAN's lattice, with the valence edge raised as spin–orbit coupling raises r²SCAN's. The code is our DFT code, but for the channel's lattice and spin–orbit shift and the glass's ε∞, which are VASP's.", "check_against_measurements": {"summary": "This method failed its check, against internal photoemission from one group on 12 channels and photoemission from seven groups on silicon. Between channels, a change in the insulator's conduction edge over the channel's valence edge was 0.68 eV off (root mean square), where 0.5 was allowed and predicting no change gives 0.70. A change of insulator was 0.69 eV off for electrons, against 0.64, and 0.87 for holes, against 0.92. Without silica, both were about twice as far off as predicting no change. Against internal photoemission, the conduction edges of insulators other than silica lay 0.5 eV too low on silicon, on average, and 0.5 eV too high on germanium. Barriers for holes were 0.7 eV too high on average, and Al₂O₃'s and HfO₂'s on silicon 0.9 to 2.3 eV too high. Nine of the alloy channels weren't compared, SiGe among them. The channel's gap, which the barrier for electrons subtracts, is unchecked, as are the density, the permittivity and the bonds.", "properties": {}}, "caveats": ["The potential feels no long-range field, and it sets where the ions near the interface end up, and so the interface's dipole. Melting eight pairs again in r²SCAN moved their mean barriers by up to 0.7 eV, and the standard errors leave that out.", "A stack has a gap if r²SCAN gives it over 0.3 eV at its one k-point. The others are averaged in, and the mean is unsound if they are the majority.", "By our own rule, a cell is partly crystallised if its cations' strongest Bragg peak is over half a perfect crystal's. Glassy ones have 0.15 to 0.4 of it, and some lie between.", "The hybrid's gaps of these glasses can miss those of real films by about 2 eV either way. Silica's is 9.9 eV against a measured 8.9 (Afanas'ev and Stesmans, 2000)."], "this_stack": {"electron_barrier_ev": 1.762, "hole_barrier_ev": 4.857, "r2scan_gap_at_one_k_point_ev": 1.079}, "mean_of_all_stacks": {"electron_barrier_ev": 2.174, "hole_barrier_ev": 4.445, "percent_with_a_gap": 80.0}, "partly_crystallised": false, "strongest_bragg_peak_of_the_cations": 0.189, "mean_atom_of_the_channel_faces": {"bonds_to_insulator_anions": 2.062, "bonds_to_insulator_cations": 0.062, "bonds_along_the_face": 0.0, "share_with_under_four_bonds": 0.0}, "largest_force_left_ev_angstrom": 0.077, "quench_ps": 13.8, "structure_from_learned_potential": {"lattice_angstrom": [[11.106, 0.0, 0.0], [0.0, 11.106, 0.0], [0.0, 0.0, 32.712]], "sites_fractional": [["Si", 0.9729, 0.9911, 0.4304], ["Ge", 0.2816, 0.2797, 0.4272], ["Si", 0.0262, 0.5185, 0.4309], ["Ge", 0.2241, 0.7382, 0.4261], ["Si", 0.5302, 0.0211, 0.4184], ["Ge", 0.7218, 0.2403, 0.419], ["Si", 0.4928, 0.4863, 0.4217], ["Ge", 0.7784, 0.7711, 0.4212], ["Si", 0.126, 0.3806, 0.3861], ["Ge", 0.3803, 0.1291, 0.3821], ["Si", 0.1103, 0.8821, 0.3855], ["Ge", 0.379, 0.6297, 0.3839], ["Si", 0.6147, 0.3775, 0.3765], ["Ge", 0.8792, 0.1271, 0.3835], ["Si", 0.6298, 0.8777, 0.379], ["Ge", 0.8921, 0.619, 0.3832], ["Si", 0.0069, 0.2527, 0.3422], ["Ge", 0.2442, 0.0014, 0.3423], ["Si", 0.0044, 0.7521, 0.34], ["Ge", 0.2478, 0.5035, 0.341], ["Si", 0.499, 0.2482, 0.337], ["Ge", 0.7537, 0.005, 0.3385], ["Si", 0.5034, 0.7506, 0.3401], ["Ge", 0.7507, 0.5041, 0.3401], ["Si", 0.1223, 0.125, 0.2971], ["Ge", 0.3778, 0.375, 0.2971], ["Si", 0.1223, 0.625, 0.2971], ["Ge", 0.3778, 0.875, 0.2971], ["Si", 0.6223, 0.125, 0.2971], ["Ge", 0.8778, 0.375, 0.2971], ["Si", 0.6223, 0.625, 0.2971], ["Ge", 0.8778, 0.875, 0.2971], ["Si", 0.0027, 0.0, 0.2546], ["Ge", 0.2472, 0.25, 0.2546], ["Si", 0.0027, 0.5, 0.2546], ["Ge", 0.2472, 0.75, 0.2546], ["Si", 0.5027, 0.0, 0.2546], ["Ge", 0.7472, 0.25, 0.2546], ["Si", 0.5027, 0.5, 0.2546], ["Ge", 0.7472, 0.75, 0.2546], ["Si", 0.1223, 0.375, 0.2122], ["Ge", 0.3778, 0.125, 0.2122], ["Si", 0.1223, 0.875, 0.2122], ["Ge", 0.3778, 0.625, 0.2122], ["Si", 0.6223, 0.375, 0.2122], ["Ge", 0.8778, 0.125, 0.2122], ["Si", 0.6223, 0.875, 0.2122], ["Ge", 0.8778, 0.625, 0.2122], ["Si", 0.0027, 0.25, 0.1698], ["Ge", 0.2472, 0.0, 0.1698], ["Si", 0.0027, 0.75, 0.1698], ["Ge", 0.2472, 0.5, 0.1698], ["Si", 0.5027, 0.25, 0.1698], ["Ge", 0.7472, 0.0, 0.1698], ["Si", 0.5027, 0.75, 0.1698], ["Ge", 0.7472, 0.5, 0.1698], ["Si", 0.1223, 0.125, 0.1273], ["Ge", 0.3778, 0.375, 0.1273], ["Si", 0.1223, 0.625, 0.1273], ["Ge", 0.3778, 0.875, 0.1273], ["Si", 0.6223, 0.125, 0.1273], ["Ge", 0.8778, 0.375, 0.1273], ["Si", 0.6223, 0.625, 0.1273], ["Ge", 0.8778, 0.875, 0.1273], ["Si", 0.0029, 0.9986, 0.0838], ["Ge", 0.2562, 0.2407, 0.0855], ["Si", 0.0033, 0.4961, 0.0874], ["Ge", 0.2483, 0.7485, 0.0839], ["Si", 0.5018, 0.0027, 0.0834], ["Ge", 0.7443, 0.2519, 0.0812], ["Si", 0.5037, 0.4939, 0.0844], ["Ge", 0.7466, 0.7541, 0.086], ["Si", 0.1189, 0.3622, 0.0477], ["Ge", 0.3961, 0.1403, 0.0379], ["Si", 0.12, 0.8697, 0.0411], ["Ge", 0.3818, 0.6199, 0.0423], ["Si", 0.6028, 0.3654, 0.0373], ["Ge", 0.8808, 0.1212, 0.0396], ["Si", 0.6255, 0.8765, 0.0417], ["Ge", 0.8713, 0.6157, 0.049], ["Si", 0.0327, 0.2238, 0.0018], ["Ge", 0.2415, 0.0144, 0.0013], ["Si", 0.0061, 0.7188, 0.0075], ["Ge", 0.2282, 0.4954, 0.0045], ["Si", 0.5393, 0.2365, 0.9736], ["Ge", 0.7346, 0.0188, 0.9952], ["Si", 0.5275, 0.7282, 0.0033], ["Ge", 0.727, 0.5164, 0.0039], ["O", 0.6304, 0.6421, 0.8558], ["O", 0.2616, 0.9347, 0.7411], ["O", 0.4172, 0.8057, 0.5294], ["Al", 0.669, 0.5962, 0.4929], ["O", 0.746, 0.3207, 0.4629], ["O", 0.2323, 0.5494, 0.7661], ["O", 0.3218, 0.0376, 0.5196], ["Al", 0.2531, 0.7459, 0.5288], ["O", 0.7315, 0.5682, 0.6906], ["Al", 0.7213, 0.0342, 0.8936], ["O", 0.9179, 0.8066, 0.6841], ["O", 0.0653, 0.7771, 0.7617], ["O", 0.5846, 0.3792, 0.8475], ["Si", 0.4856, 0.3235, 0.5807], ["Al", 0.6206, 0.1931, 0.8219], ["Al", 0.292, 0.7017, 0.8627], ["O", 0.2456, 0.83, 0.8254], ["O", 0.8099, 0.3388, 0.891], ["Al", 0.2333, 0.2289, 0.6987], ["O", 0.757, 0.4908, 0.5215], ["O", 0.6844, 0.0514, 0.8024], ["Al", 0.2212, 0.8095, 0.7702], ["O", 0.5877, 0.7863, 0.7432], ["Al", 0.4925, 0.1574, 0.7474], ["Al", 0.3448, 0.1328, 0.6292], ["Si", 0.5523, 0.7863, 0.5521], ["O", 0.3731, 0.0208, 0.8704], ["Si", 0.9848, 0.9666, 0.8692], ["Al", 0.2517, 0.9512, 0.6885], ["O", 0.8649, 0.2543, 0.7248], ["O", 0.1601, 0.8579, 0.5513], ["O", 0.9564, 0.4401, 0.8304], ["O", 0.636, 0.1454, 0.9931], ["O", 0.9237, 0.0405, 0.6704], ["Al", 0.8912, 0.7136, 0.5957], ["O", 0.2487, 0.204, 0.5673], ["O", 0.5106, 0.85, 0.8115], ["Si", 0.1427, 0.5074, 0.7322], ["Al", 0.75, 0.3099, 0.7567], ["Al", 0.9689, 0.1119, 0.5169], ["O", 0.2165, 0.4503, 0.9498], ["O", 0.0339, 0.471, 0.909], ["Al", 0.2323, 0.3329, 0.5995], ["Al", 0.3345, 0.2015, 0.5201], ["O", 0.2805, 0.9677, 0.9459], ["O", 0.5189, 0.0007, 0.7422], ["Si", 0.926, 0.7789, 0.9212], ["O", 0.2471, 0.5968, 0.5371], ["Al", 0.6799, 0.524, 0.5684], ["Al", 0.917, 0.7862, 0.7962], ["O", 0.1626, 0.4754, 0.6106], ["O", 0.5959, 0.3337, 0.9419], ["O", 0.4477, 0.7972, 0.9701], ["Al", 0.9862, 0.7203, 0.7195], ["O", 0.9886, 0.8852, 0.8298], ["Al", 0.999, 0.9033, 0.5576], ["O", 0.8062, 0.7673, 0.8966], ["O", 0.5943, 0.6414, 0.5415], ["O", 0.467, 0.2723, 0.5349], ["Al", 0.4839, 0.9069, 0.8606], ["O", 0.9473, 0.4281, 0.6667], ["O", 0.0645, 0.0552, 0.5577], ["Al", 0.7096, 0.5994, 0.7418], ["Al", 0.2432, 0.9851, 0.8396], ["O", 0.9855, 0.1834, 0.8159], ["O", 0.4718, 0.179, 0.8032], ["O", 0.2531, 0.2386, 0.4773], ["Al", 0.8315, 0.5436, 0.6525], ["O", 0.1163, 0.0334, 0.8691], ["Al", 0.1216, 0.1878, 0.848], ["Al", 0.0725, 0.5224, 0.6513], ["Al", 0.1307, 0.5904, 0.9327], ["O", 0.4691, 0.2168, 0.6141], ["O", 0.0975, 0.6128, 0.6993], ["O", 0.2277, 0.1196, 0.8121], ["O", 0.6406, 0.1644, 0.8763], ["O", 0.2358, 0.2206, 0.9], ["O", 0.8721, 0.8881, 0.4472], ["O", 0.8836, 0.9746, 0.5254], ["O", 0.9212, 0.7663, 0.9704], ["O", 0.8924, 0.0202, 0.7591], ["O", 0.6262, 0.634, 0.9856], ["Al", 0.3303, 0.1045, 0.9167], ["O", 0.3667, 0.4197, 0.5883], ["Al", 0.8535, 0.3733, 0.4964], ["O", 0.026, 0.0668, 0.4677], ["O", 0.57, 0.5545, 0.456], ["O", 0.9565, 0.4624, 0.4685], ["O", 0.0305, 0.2696, 0.8817], ["O", 0.6127, 0.2542, 0.7441], ["O", 0.2445, 0.6963, 0.9186], ["Al", 0.5622, 0.5282, 0.8307], ["O", 0.0785, 0.1965, 0.7127], ["O", 0.6316, 0.913, 0.8767], ["O", 0.8587, 0.046, 0.8631], ["Al", 0.2851, 0.5646, 0.5866], ["O", 0.4411, 0.163, 0.947], ["O", 0.6035, 0.4046, 0.5876], ["O", 0.9677, 0.6249, 0.6316], ["O", 0.3993, 0.5979, 0.8285], ["O", 0.9047, 0.7602, 0.5447], ["O", 0.3117, 0.7002, 0.61], ["O", 0.3937, 0.3927, 0.4384], ["O", 0.3434, 0.2346, 0.7412], ["Si", 0.9782, 0.9129, 0.6574], ["O", 0.4705, 0.9425, 0.4539], ["Al", 0.9005, 0.3955, 0.931], ["O", 0.2375, 0.2525, 0.6439], ["O", 0.7648, 0.0078, 0.943], ["Al", 0.3391, 0.8174, 0.9345], ["Al", 0.6503, 0.3192, 0.8928], ["Al", 0.4902, 0.7085, 0.7833], ["Al", 0.7062, 0.7751, 0.857], ["Al", 0.909, 0.5265, 0.787], ["O", 0.1058, 0.6196, 0.9865], ["O", 0.7507, 0.7222, 0.4745], ["Al", 0.8503, 0.0904, 0.8047], ["O", 0.7704, 0.6006, 0.6039], ["O", 0.1782, 0.5854, 0.8505], ["O", 0.2585, 0.8072, 0.4762], ["O", 0.7755, 0.4636, 0.7664], ["O", 0.9446, 0.8677, 0.6096], ["Al", 0.2691, 0.5045, 0.8153], ["O", 0.1365, 0.1315, 0.985], ["Al", 0.9386, 0.1069, 0.7183], ["O", 0.3624, 0.7435, 0.7545], ["O", 0.5293, 0.8153, 0.5991], ["O", 0.1694, 0.4005, 0.6996], ["O", 0.9883, 0.9086, 0.914], ["Al", 0.9942, 0.3372, 0.7099], ["O", 0.3175, 0.9861, 0.6055], ["O", 0.0034, 0.299, 0.9589], ["O", 0.8647, 0.6685, 0.7521], ["O", 0.5802, 0.5772, 0.7775], ["O", 0.384, 0.8614, 0.6753], ["Al", 0.802, 0.8451, 0.5104], ["O", 0.3169, 0.0924, 0.6814], ["O", 0.1228, 0.9115, 0.6632], ["Al", 0.0163, 0.5661, 0.8606], ["O", 0.0146, 0.4551, 0.7505], ["Al", 0.2187, 0.0174, 0.5621], ["O", 0.9205, 0.2565, 0.5219], ["Al", 0.3866, 0.833, 0.6216], ["Al", 0.9071, 0.298, 0.8464], ["Al", 0.3734, 0.9148, 0.4916], ["O", 0.6564, 0.8634, 0.531], ["Al", 0.1303, 0.3263, 0.9208], ["O", 0.9389, 0.6486, 0.8225], ["Al", 0.3248, 0.2325, 0.7954], ["O", 0.405, 0.7955, 0.8858], ["O", 0.2609, 0.3521, 0.8205], ["Al", 0.444, 0.8644, 0.7259], ["O", 0.7753, 0.2515, 0.8094], ["O", 0.1195, 0.6258, 0.4441], ["Al", 0.6339, 0.9133, 0.7791], ["O", 0.8182, 0.4858, 0.9615], ["O", 0.624, 0.1194, 0.436], ["O", 0.7575, 0.8228, 0.8064], ["O", 0.0188, 0.6782, 0.9032]]}, "structure_after_r2scan": {"lattice_angstrom": [[11.106, 0.0, 0.0], [0.0, 11.106, 0.0], [0.0, 0.0, 32.712]], "sites_fractional": [["Si", 0.9714, 0.9912, 0.4289], ["Ge", 0.2801, 0.282, 0.4274], ["Si", 0.0243, 0.5195, 0.4298], ["Ge", 0.221, 0.7372, 0.4231], ["Si", 0.5322, 0.0223, 0.4189], ["Ge", 0.7213, 0.2416, 0.4183], ["Si", 0.4901, 0.4853, 0.4213], ["Ge", 0.7756, 0.774, 0.4207], ["Si", 0.1254, 0.3796, 0.3863], ["Ge", 0.3799, 0.1304, 0.3835], ["Si", 0.1094, 0.8825, 0.3846], ["Ge", 0.3789, 0.6309, 0.3838], ["Si", 0.6131, 0.3763, 0.3766], ["Ge", 0.8786, 0.1298, 0.3832], ["Si", 0.6279, 0.8781, 0.3791], ["Ge", 0.8872, 0.6206, 0.3837], ["Si", 0.0069, 0.2531, 0.3414], ["Ge", 0.246, 0.002, 0.3419], ["Si", 0.0021, 0.751, 0.3396], ["Ge", 0.2477, 0.5024, 0.3408], ["Si", 0.4976, 0.2475, 0.337], ["Ge", 0.7537, 0.0046, 0.3384], ["Si", 0.5029, 0.7509, 0.3396], ["Ge", 0.7491, 0.5027, 0.3398], ["Si", 0.1223, 0.125, 0.2971], ["Ge", 0.3778, 0.375, 0.2971], ["Si", 0.1223, 0.625, 0.2971], ["Ge", 0.3778, 0.875, 0.2971], ["Si", 0.6223, 0.125, 0.2971], ["Ge", 0.8778, 0.375, 0.2971], ["Si", 0.6223, 0.625, 0.2971], ["Ge", 0.8778, 0.875, 0.2971], ["Si", 0.0027, 0.0, 0.2546], ["Ge", 0.2472, 0.25, 0.2546], ["Si", 0.0027, 0.5, 0.2546], ["Ge", 0.2472, 0.75, 0.2546], ["Si", 0.5027, 0.0, 0.2546], ["Ge", 0.7472, 0.25, 0.2546], ["Si", 0.5027, 0.5, 0.2546], ["Ge", 0.7472, 0.75, 0.2546], ["Si", 0.1223, 0.375, 0.2122], ["Ge", 0.3778, 0.125, 0.2122], ["Si", 0.1223, 0.875, 0.2122], ["Ge", 0.3778, 0.625, 0.2122], ["Si", 0.6223, 0.375, 0.2122], ["Ge", 0.8778, 0.125, 0.2122], ["Si", 0.6223, 0.875, 0.2122], ["Ge", 0.8778, 0.625, 0.2122], ["Si", 0.0027, 0.25, 0.1698], ["Ge", 0.2472, 0.0, 0.1698], ["Si", 0.0027, 0.75, 0.1698], ["Ge", 0.2472, 0.5, 0.1698], ["Si", 0.5027, 0.25, 0.1698], ["Ge", 0.7472, 0.0, 0.1698], ["Si", 0.5027, 0.75, 0.1698], ["Ge", 0.7472, 0.5, 0.1698], ["Si", 0.1223, 0.125, 0.1273], ["Ge", 0.3778, 0.375, 0.1273], ["Si", 0.1223, 0.625, 0.1273], ["Ge", 0.3778, 0.875, 0.1273], ["Si", 0.6223, 0.125, 0.1273], ["Ge", 0.8778, 0.375, 0.1273], ["Si", 0.6223, 0.625, 0.1273], ["Ge", 0.8778, 0.875, 0.1273], ["Si", 0.0031, 0.9992, 0.0837], ["Ge", 0.2557, 0.2405, 0.0857], ["Si", 0.0025, 0.4968, 0.0875], ["Ge", 0.2486, 0.748, 0.0839], ["Si", 0.5005, 0.0025, 0.0836], ["Ge", 0.7441, 0.2518, 0.0811], ["Si", 0.5026, 0.4938, 0.0839], ["Ge", 0.7472, 0.7543, 0.0861], ["Si", 0.1197, 0.3637, 0.0477], ["Ge", 0.3973, 0.1411, 0.0379], ["Si", 0.1211, 0.8702, 0.0407], ["Ge", 0.3825, 0.6215, 0.0416], ["Si", 0.6063, 0.3682, 0.0362], ["Ge", 0.8817, 0.1228, 0.0389], ["Si", 0.625, 0.8772, 0.0419], ["Ge", 0.8732, 0.6177, 0.0485], ["Si", 0.0359, 0.2253, 0.0019], ["Ge", 0.2446, 0.0157, 0.0028], ["Si", 0.0074, 0.7213, 0.0074], ["Ge", 0.2288, 0.4974, 0.0046], ["Si", 0.5439, 0.2451, 0.9749], ["Ge", 0.7344, 0.0191, 0.9954], ["Si", 0.5297, 0.7288, 0.0029], ["Ge", 0.7308, 0.5187, 0.0036], ["O", 0.6309, 0.6472, 0.8533], ["O", 0.2653, 0.9362, 0.74], ["O", 0.4108, 0.8022, 0.5287], ["Al", 0.6689, 0.5951, 0.4918], ["O", 0.7478, 0.3251, 0.4616], ["O", 0.2347, 0.5495, 0.7654], ["O", 0.3148, 0.0326, 0.5187], ["Al", 0.2456, 0.7421, 0.5249], ["O", 0.729, 0.5683, 0.6901], ["Al", 0.7233, 0.0368, 0.8939], ["O", 0.9123, 0.8102, 0.6849], ["O", 0.067, 0.7803, 0.761], ["O", 0.5891, 0.3808, 0.8465], ["Si", 0.4795, 0.321, 0.5793], ["Al", 0.6229, 0.1957, 0.8215], ["Al", 0.2945, 0.7024, 0.8625], ["O", 0.2467, 0.8327, 0.8255], ["O", 0.8138, 0.3387, 0.8906], ["Al", 0.2338, 0.227, 0.6973], ["O", 0.7569, 0.4909, 0.5211], ["O", 0.6869, 0.0545, 0.8016], ["Al", 0.2231, 0.8137, 0.7702], ["O", 0.5893, 0.7899, 0.743], ["Al", 0.4961, 0.1601, 0.7464], ["Al", 0.3341, 0.1319, 0.6254], ["Si", 0.5454, 0.7824, 0.5515], ["O", 0.3763, 0.0238, 0.8713], ["Si", 0.9864, 0.9706, 0.869], ["Al", 0.2508, 0.9495, 0.6873], ["O", 0.8676, 0.2566, 0.7245], ["O", 0.1521, 0.8511, 0.5491], ["O", 0.9555, 0.4446, 0.8303], ["O", 0.6399, 0.1473, 0.9912], ["O", 0.9252, 0.0426, 0.6695], ["Al", 0.8862, 0.7123, 0.5958], ["O", 0.247, 0.1977, 0.5687], ["O", 0.5142, 0.854, 0.8114], ["Si", 0.1437, 0.5099, 0.7316], ["Al", 0.7531, 0.312, 0.7565], ["Al", 0.9652, 0.1095, 0.5159], ["O", 0.2195, 0.4533, 0.9498], ["O", 0.0364, 0.4748, 0.9092], ["Al", 0.2264, 0.3322, 0.5986], ["Al", 0.3283, 0.1959, 0.5198], ["O", 0.2871, 0.9708, 0.9468], ["O", 0.5204, 0.0034, 0.7414], ["Si", 0.9275, 0.7805, 0.9208], ["O", 0.2419, 0.5954, 0.5364], ["Al", 0.6767, 0.5215, 0.5674], ["Al", 0.9203, 0.7907, 0.7958], ["O", 0.1558, 0.474, 0.6094], ["O", 0.6003, 0.3385, 0.9412], ["O", 0.453, 0.7957, 0.9684], ["Al", 0.9868, 0.7235, 0.7189], ["O", 0.9909, 0.8917, 0.8289], ["Al", 0.9916, 0.9009, 0.5566], ["O", 0.809, 0.7664, 0.8955], ["O", 0.592, 0.6397, 0.5406], ["O", 0.4607, 0.2673, 0.534], ["Al", 0.4866, 0.9099, 0.8605], ["O", 0.9458, 0.4298, 0.6668], ["O", 0.0603, 0.0509, 0.557], ["Al", 0.7105, 0.5991, 0.7413], ["Al", 0.2453, 0.9867, 0.841], ["O", 0.9883, 0.185, 0.816], ["O", 0.4744, 0.1826, 0.802], ["O", 0.2478, 0.2379, 0.4774], ["Al", 0.8293, 0.5421, 0.6523], ["O", 0.1179, 0.0374, 0.8696], ["Al", 0.1263, 0.1914, 0.8478], ["Al", 0.0704, 0.5242, 0.6508], ["Al", 0.133, 0.5932, 0.9325], ["O", 0.4621, 0.216, 0.6133], ["O", 0.0974, 0.6152, 0.6987], ["O", 0.2309, 0.1185, 0.8121], ["O", 0.6426, 0.1666, 0.8759], ["O", 0.2388, 0.2227, 0.8998], ["O", 0.8691, 0.8904, 0.4455], ["O", 0.8771, 0.9737, 0.5248], ["O", 0.9228, 0.7668, 0.9698], ["O", 0.8956, 0.0229, 0.7585], ["O", 0.6297, 0.6356, 0.9853], ["Al", 0.3347, 0.1092, 0.918], ["O", 0.3601, 0.4179, 0.5867], ["Al", 0.8552, 0.3743, 0.4955], ["O", 0.0237, 0.0631, 0.4674], ["O", 0.5697, 0.5532, 0.4553], ["O", 0.9584, 0.4658, 0.4688], ["O", 0.0358, 0.276, 0.8807], ["O", 0.6161, 0.2567, 0.7435], ["O", 0.2476, 0.6974, 0.9182], ["Al", 0.5639, 0.5295, 0.8299], ["O", 0.0798, 0.1979, 0.7125], ["O", 0.6345, 0.9154, 0.8765], ["O", 0.86, 0.0494, 0.8631], ["Al", 0.2788, 0.5631, 0.5858], ["O", 0.4399, 0.1755, 0.9488], ["O", 0.5971, 0.403, 0.586], ["O", 0.9637, 0.6264, 0.632], ["O", 0.4008, 0.5963, 0.8288], ["O", 0.8965, 0.7595, 0.545], ["O", 0.3037, 0.6928, 0.6127], ["O", 0.3909, 0.3948, 0.44], ["O", 0.3446, 0.2323, 0.7396], ["Si", 0.9755, 0.9125, 0.6572], ["O", 0.4759, 0.9456, 0.4557], ["Al", 0.9041, 0.3968, 0.9307], ["O", 0.2315, 0.2547, 0.6433], ["O", 0.766, 0.0061, 0.9431], ["Al", 0.342, 0.819, 0.9342], ["Al", 0.6539, 0.3214, 0.8925], ["Al", 0.4952, 0.7126, 0.783], ["Al", 0.7087, 0.7787, 0.8561], ["Al", 0.9106, 0.531, 0.7866], ["O", 0.1076, 0.6229, 0.9864], ["O", 0.7461, 0.7254, 0.4745], ["Al", 0.8533, 0.0925, 0.8042], ["O", 0.7675, 0.5967, 0.6036], ["O", 0.1803, 0.5861, 0.85], ["O", 0.2584, 0.8055, 0.4737], ["O", 0.7774, 0.4656, 0.7665], ["O", 0.9422, 0.8659, 0.6096], ["Al", 0.2703, 0.5042, 0.8149], ["O", 0.1398, 0.1326, 0.9857], ["Al", 0.9403, 0.1091, 0.7174], ["O", 0.3647, 0.7468, 0.7555], ["O", 0.521, 0.8061, 0.5989], ["O", 0.1685, 0.4025, 0.6991], ["O", 0.9886, 0.9108, 0.9134], ["Al", 0.9969, 0.3394, 0.7096], ["O", 0.3098, 0.9787, 0.6043], ["O", 0.0072, 0.2994, 0.9585], ["O", 0.8663, 0.6694, 0.7517], ["O", 0.5806, 0.5785, 0.7765], ["O", 0.3829, 0.8595, 0.6749], ["Al", 0.7929, 0.8452, 0.5111], ["O", 0.311, 0.0908, 0.6782], ["O", 0.1197, 0.9051, 0.6642], ["Al", 0.0182, 0.5694, 0.8603], ["O", 0.0161, 0.4581, 0.7505], ["Al", 0.2126, 0.0066, 0.5605], ["O", 0.9195, 0.2553, 0.5212], ["Al", 0.3796, 0.8267, 0.6215], ["Al", 0.9105, 0.3008, 0.846], ["Al", 0.3719, 0.9121, 0.4904], ["O", 0.6484, 0.8639, 0.532], ["Al", 0.1343, 0.3294, 0.9204], ["O", 0.9436, 0.6532, 0.8218], ["Al", 0.3258, 0.2313, 0.7941], ["O", 0.4068, 0.798, 0.885], ["O", 0.26, 0.3509, 0.8191], ["Al", 0.4431, 0.8675, 0.7257], ["O", 0.7784, 0.2533, 0.8089], ["O", 0.1209, 0.6245, 0.4429], ["Al", 0.6361, 0.9169, 0.7782], ["O", 0.8209, 0.4869, 0.9609], ["O", 0.6287, 0.1183, 0.4365], ["O", 0.7609, 0.8268, 0.8057], ["O", 0.0221, 0.6816, 0.9028]]}, "definitions": "The barrier for holes is the channel's valence edge less the insulator's, and that for electrons is the insulator's conduction edge less the channel's. By our own rule, the glass's valence edge passes over one filled level for every 20 anions, which in oxides usually puts it 0.2 to 0.7 eV under the highest, and with nitrogen can put it further. Its conduction edge passes over up to as many empty levels that are spread over fewer than ten atoms.", "run_times": ["r²SCAN and HSE06 on the channel's crystal in our DFT code (8 atoms): 40 s on 16 vCPUs (AMD EPYC).", "melt, quench and vibrations of the glass with PET-MAD, 6 runs (125 atoms): 2,697 to 4,099 s each on 4 vCPUs (AMD EPYC).", "r²SCAN relaxation of the glass in our DFT code, 6 runs (125 atoms): 99 to 333 s each on 16 vCPUs (AMD EPYC, Intel Xeon).", "levels of the glass in our DFT code, once with HSE06 and twice with dielectric-dependent PBE0, 6 runs (125 atoms): 133 to 356 s each on 16 vCPUs (AMD EPYC, Intel Xeon).", "melt and quench of the insulator on the channel with PET-MAD, 10 runs (247 atoms): 710 to 1,237 s each on 16 vCPUs (AMD EPYC, Intel Xeon).", "r²SCAN relaxation of the stack in our DFT code, 10 runs (247 atoms): 106 to 240 s each on 16 vCPUs (AMD EPYC)."]}